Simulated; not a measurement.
{"formula": "HfTi2Pd4Sb4", "space_group": "I-42m", "property": "second-order optical susceptibility", "method": {"name": "r²SCAN perturbation theory to third order, for the electrons at low frequency with the ions held", "program": "The DFT code, with our own scripts for the figures over directions", "known_error": "In our tests on CdTe, ZnGeP₂, GaAs and ZnO, whose gaps in r²SCAN are under 1.5 eV, the largest entries were 1.2, 1.2, 1.35 and 3.2 times those measured with infrared light (ZnO's by Zu et al., arXiv:2304.14532), and a smaller entry was far rougher."}, "notes": ["The response has local fields but no excitons, and keeps r²SCAN's own gap, which is about 0.8 eV on its k-mesh, though a mesh can miss the band edges.", "d is half of χ⁽²⁾, in Voigt's notation with x, y and z along a, b and c. Symmetry, and Kleinman's at low frequency, gives the entries that aren't listed, and all change sign in the inverted crystal.", "A powder's d is Kurtz and Perry's root mean square over orientations, which ignores phase matching. The largest d is a size, without its sign.", "A direction in square brackets is a lattice vector's.", "The values leave out spin–orbit coupling."], "caution": "The crystal's structure or ground state is in some doubt; see the notes after the results.", "values": {"powder_d_pm_per_V": 44.4, "largest_d_with_pump_and_harmonic_polarised_alike_pm_per_V": 60.6, "light_polarised_for_that_d": "along [221]", "d_pm_per_V": {"d14": -52.5}, "refractive_indices_for_light_polarised": {"across c": 4.392, "along c": 4.383}, "miller_ratio_pm_per_V": 0.007}, "structure": {"cell": {"a": 6.233, "c": 12.271}, "sites": [["Hf", "2a", 0, 0, 0], ["Ti", "4d", 0, 0.5, 0.25], ["Pd", "8i", 0.2405, 0.2405, 0.1317], ["Sb", "4c", 0, 0.5, 0], ["Sb", "4e", 0, 0, 0.2608]], "relaxed_in": "r²SCAN", "starting_structure": "a calculated one from the Open Quantum Materials Database"}, "ground_state": {"method": "r²SCAN", "program": "dft", "energy_above_hull_meV_per_atom": 5, "magnetic_order": "none"}, "notes_on_the_results": {"notes": ["Miller's ratio is the powder's d over the cube of the mean linear susceptibility. The run bounds its own numerical error at 0.01 pm/V in an entry of d.", "The remaining notes are on the crystal's structure and ground state.", "Without spin–orbit coupling, a narrow gap in r²SCAN of a compound of Sb, Te, Hg or Tl can be too wide as well as too narrow."]}, "run_times": {"this_property": ["r²SCAN DFPT Raman tensors and χ⁽²⁾ with their ground state (11 atoms, 4×4×4 k-mesh, further k-points of its own for the field's response): 10 min on 16 vCPUs (Intel Xeon)."]}}